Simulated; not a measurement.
{"formula": "Ti2Ru3Sb2", "space_group": "R3m", "property": "electronic permittivity and Born charges", "method": {"name": "HSE06 perturbation theory, with the ions held, on the structure from r²SCAN", "program": "dft", "known_error": "In our tests of HSE06 on 19 crystals without moments, the electronic permittivity was typically 2% from the measured one, and at worst 35% too low."}, "notes": ["The structure's stability wasn't tested in HSE06.", "The values leave out spin–orbit coupling."], "caution": "Some of these results are doubtful; see the notes after them.", "structure": {"cell": {"a": 4.375, "c": 21.272}, "sites": [["Ti", "3a", 0, 0, 0], ["Ti", "3a", 0, 0, 0.4925], ["Ru", "3a", 0, 0, 0.1241], ["Ru", "3a", 0, 0, 0.6186], ["Ru", "3a", 0, 0, 0.8724], ["Sb", "3a", 0, 0, 0.2528], ["Sb", "3a", 0, 0, 0.7426]], "relaxed_in": "r²SCAN", "starting_structure": "a calculated one from the Open Quantum Materials Database"}, "values": {"electronic_permittivity": null, "refractive_index": null, "principal_refractive_indices": null, "birefringence": null, "reflectance_below_the_gap": null, "electronic_polarisability_Å3_per_formula_unit": null, "electronic_permittivity_tensor": null, "born_charges_e": null}, "ground_state": {"method": "r²SCAN", "program": "dft", "energy_above_hull_meV_per_atom": 0, "magnetic_order": "none"}, "notes_on_the_results": {"notes": ["Those differ slightly, which adds to the error of any difference between the runs, and can by itself fail a check.", "The numbers that follow are only as calculated, and are too unsure to count as results. The response to a field didn't converge with the k-points of our usual mesh, and no finer one was run.", "Electronic permittivity ε∞, with the ions held: 20.62 in the plane of a and b and 19.84 along c, with a mean of 20.36. Well below the gap and above the vibrations, the mean gives a refractive index of 4.512, and the birefringence is 0.086, with the lower index for a field along c.", "Born charges in e, as means over directions, with their range over an element's sites: Ti +4.44 to +5.08, Ru −7.58 to −3.92, Sb +3.99 to +4.96.", "Where the gap without exact exchange is narrow or closed, as it is here, HSE06's electronic permittivity can be far off.", "The remaining notes are on the crystal's structure and ground state.", "Without spin–orbit coupling, a narrow gap in r²SCAN of a compound of Sb, Te, Hg or Tl can be too wide as well as too narrow."]}, "run_times": {"this_property": ["HSE06 single point (7 atoms, 64 k-points): 16 s on 16 vCPUs (AMD EPYC).", "HSE06 DFPT permittivity and Born charges with their ground state (7 atoms, 64 k-points): 5.5 min on 16 vCPUs (AMD EPYC).", "r²SCAN DFPT permittivity and Born charges with their ground state (7 atoms, 64 k-points): 92 s on 4 vCPUs (AMD EPYC).", "r²SCAN DFPT permittivity and Born charges with their ground state (7 atoms, 196 k-points, further k-points of its own for the field's response): 22 s on 16 vCPUs (AMD EPYC).", "Together these used 1.7 vCPU-hours."]}}